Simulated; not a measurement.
{"formula": "Cr4SnSe8", "space_group": "F-43m", "property": "Mössbauer parameters", "of": {"nucleus": "119Sn"}, "method": {"name": "r²SCAN", "program": "dft", "known_error": "In our tests its isomer shifts missed 27 measured ones by 0.12 mm/s on average, and its splittings were typically a quarter off, and too large for tin(II)."}, "notes": ["The parameters are for atoms at rest. Velocities are for the γ ray of 23.87 keV.", "The hyperfine field rests on the calculated magnetic order, leaves out its orbital and dipolar parts, and isn't given as a value. At Sb in Pd₂MnSb it was 15% too large (Phys. Rev. C 13, OSTI 7362589).", "The isomer shift is against CaSnO₃ or SnO₂, from the density at the nucleus by a straight line that is fitted to the measured shifts of 27 sites. How well it ranks similar crystals hasn't been tested.", "The values leave out spin–orbit coupling.", "The remaining notes are on the crystal's structure and ground state.", "Without a U, r²SCAN can turn an insulating sulfide or selenide with moments into a metal, as r²SCAN did GaV₄S₈ in our tests, though most such metals had no gap in HSE06 either.", "r²SCAN can give a metal moments that are too large, or that the real one lacks, and can choose the wrong order."], "caution": "The crystal's structure or ground state is in some doubt; see the notes after the results.", "values": {"sites": {"Sn": {"isomer_shift_mm_per_s": 1.88, "quadrupole_splitting_mm_per_s": 0, "contact_hyperfine_field_T": null}}}, "structure": {"cell": {"a": 10.675}, "sites": [["Cr", "16e", 0.3836, 0.3836, 0.3836], ["Sn", "4a", 0, 0, 0], ["Se", "16e", 0.1392, 0.1392, 0.1392], ["Se", "16e", 0.6156, 0.6156, 0.6156]], "relaxed_in": "r²SCAN", "starting_structure": "a calculated one, made by putting other elements into a structure from the Materials Project or the Crystallography Open Database and relaxing it with the learned potential PET-OMat"}, "ground_state": {"method": "r²SCAN", "program": "dft", "energy_above_hull_meV_per_atom": 5, "magnetic_order": "ferromagnetic", "kind_of_order_is_decided_in_this_method": false}, "notes_on_the_results": {"notes": ["At Sn the calculation gives a contact hyperfine field of +40.9 T, counted as positive along the crystal's net spin moment.", "By Löwdin's projections, Sn's valence shell holds 1.33 s and 1.94 p electrons. These counts move charge from anions to cations, so they compare only between sites with like neighbours, and to about 0.03 electron. In a few test crystals an s electron was worth about +3.6 mm/s of shift, and a p electron −0.4.", "The remaining notes are on the crystal's structure and ground state.", "The magnetic order is undecided, since the lowest states are too close to rank with confidence.", "Spin–orbit coupling takes the ground state's density of states at the Fermi level from 0.14 to 0.00 per eV per atom."]}, "run_times": {"this_property": ["r²SCAN single point with electric field gradients (13 atoms, 9×9×9 k-mesh, spin-polarised): 33 s on 16 vCPUs (AMD EPYC).", "r²SCAN single point with electric field gradients (13 atoms, 7×7×7 k-mesh, spin-polarised): 71 s on 4 vCPUs (AMD EPYC).", "r²SCAN single point (13 atoms, 432 k-points, spin-polarised): 25 s on 16 vCPUs (AMD EPYC).", "Together these used 20 vCPU-minutes."]}}